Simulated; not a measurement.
{"formula": "SrAl2Si2O8", "space_group": "C2/c", "property": "lattice thermal conductivity", "of": {"temperature_K": 600}, "method": {"name": "the phonons' Boltzmann equation with three-phonon, four-phonon and isotope scattering, and wave-like tunnelling between branches, on forces from r²SCAN", "program": "The DFT code, phono3py 4.13 and FourPhonon 1.3, with our own scripts for the force constants", "known_error": "In our test of r²SCAN near 300 K on 7 crystals with such strongly damped phonons, it was typically a factor of 1.4 from the measured value, and mostly too low."}, "notes": ["The crystal is taken as perfectly ordered, and any mixing of its elements on one kind of site, as in a solid solution, would usually lower the conductivity, and greatly if their masses differ widely.", "The conductivity is a mean over directions, for the perfect lattice as it is at 0 K, whether or not that survives to this temperature.", "The force constants were fitted to the forces in 70 randomly displaced supercells, with Born charges found by perturbation theory with r²SCAN.", "The strongest bonds set the cubic forces' share, which says little of a loosely held atom.", "The carriers' medians are weighted by the heat that each mode carries, and that of the free path needn't be the product of the other two. These medians follow whichever modes still carry the heat, so more scattering can raise them.", "Branches are counted from the lowest at each wavevector.", "The phonons' mesh has 90 wavevectors, and a listed mode's share of the heat is that of all its equivalent wavevectors together. The modes nearest Γ also stand for the longer waves that the mesh misses, so their shares, and those of the lowest frequencies, depend on the mesh. The four-phonon rates are sampled at random, so the lifetime and share of a mode that is scattered mostly that way can be far off.", "Tunnelling between branches is in the conductivity, and is left out of the shares of the heat and of the medians.", "Wavevectors q are in the reciprocal axes of the conventional cell.", "The remaining notes are on the crystal's structure and ground state.", "A real form can lie above another if it is made at high pressure or temperature. DFT can also misrank two forms, as r²SCAN puts rutile above anatase, and hcp Co above bcc.", "The gap in r²SCAN is typically 20 to 30% too narrow, by our tests."], "caution": "Some of these results are doubtful; see the notes after them.", "values": {"conductivity_W_per_m_K": 1.4, "conductivity_by_axis_W_per_m_K": {"a": 1.5, "b": 1.3, "c": 1.4}, "principal_conductivities_W_per_m_K": [1.3, 1.3, 1.6], "isotopically_pure_conductivity_W_per_m_K": 1.4, "conductivity_in_100_nm_grains_W_per_m_K": 1.4, "conductivity_by_axis_within_one_100_nm_grain_W_per_m_K": {"a": 1.5, "b": 1.3, "c": 1.4}, "frequency_below_which_heat_is_carried_in_100_nm_grains_cm-1": {"50%": 157, "90%": 589}, "percent_of_heat_by_the_lowest_three_branches_in_100_nm_grains": 28, "lattice_thermal_diffusivity_mm2_per_s": 0.53, "isochoric_heat_capacity_MJ_per_m3_K": 2.64, "heat_carriers": {"median_free_path_nm": 0.68, "median_speed_km_per_s": 1.9, "median_lifetime_ps": 0.4, "percent_of_heat_capacity_that_carries_half_the_heat": 5.2}, "frequency_below_which_heat_is_carried_cm-1": {"50%": 150, "90%": 586}, "percent_of_heat_by_frequency_cm-1": {"0 to 100": 42, "100 to 200": 17, "200 to 300": 8, "300 to 400": 9, "400 to 500": 6, "500 to 600": 9, "600 to 700": 4, "700 to 800": 2, "over 800": 3}, "percent_of_heat_by_branch": {"1": 9, "2": 15, "3": 6, "4": 4, "5": 2, "6": 1, "7 to 156": 62}, "modes_that_carry_the_most_heat": [{"branch": 2, "at": "q = (1/3, 0, −1/5)", "equivalent_wavevectors": 2, "frequency_cm-1": 39, "speed_km_per_s": 3.8, "lifetime_ps": 5.6, "percent_of_heat": 4.3}, {"branch": 2, "at": "q = (1/3, 0, 0)", "equivalent_wavevectors": 2, "frequency_cm-1": 29, "speed_km_per_s": 3.5, "lifetime_ps": 6.1, "percent_of_heat": 4.3}, {"branch": 3, "at": "q = (1/3, 0, 1/5)", "equivalent_wavevectors": 2, "frequency_cm-1": 44, "speed_km_per_s": 3.5, "lifetime_ps": 4.8, "percent_of_heat": 2.7}, {"branch": 1, "at": "q = (1/3, 1/3, 0)", "equivalent_wavevectors": 4, "frequency_cm-1": 36, "speed_km_per_s": 3.0, "lifetime_ps": 1.9, "percent_of_heat": 1.8}, {"branch": 4, "at": "q = (0, 0, 1/5)", "equivalent_wavevectors": 2, "frequency_cm-1": 51, "speed_km_per_s": 5.5, "lifetime_ps": 1.1, "percent_of_heat": 1.8}, {"branch": 2, "at": "q = (0, 1/3, 1/5)", "equivalent_wavevectors": 4, "frequency_cm-1": 47, "speed_km_per_s": 3.8, "lifetime_ps": 1.1, "percent_of_heat": 1.5}, {"branch": 4, "at": "q = (1/3, 0, 0)", "equivalent_wavevectors": 2, "frequency_cm-1": 60, "speed_km_per_s": 4.9, "lifetime_ps": 1.0, "percent_of_heat": 1.5}, {"branch": 1, "at": "q = (0, 0, 1/5)", "equivalent_wavevectors": 2, "frequency_cm-1": 21, "speed_km_per_s": 2.4, "lifetime_ps": 4.6, "percent_of_heat": 1.4}], "heat_capacity_weighted_anharmonic_linewidth_percent_of_frequency": 7.3, "cubic_forces_at_classical_thermal_displacements_percent_of_harmonic": 19, "four_phonon_percent_of_heat_carrying_phonons_scattering": 23, "tunnelling_percent_of_conductivity": 70}, "structure": {"cell": {"a": 13.088, "b": 13, "c": 8.405, "beta": 99.95}, "sites": [["Sr", "8f", 0.1847, 0.2473, 0.202], ["Al", "8f", 0.0799, 0.3704, 0.5231], ["Al", "8f", 0.1332, 0.0728, 0.8863], ["Si", "8f", 0.0786, 0.1371, 0.5126], ["Si", "8f", 0.1416, 0.4237, 0.8992], ["O", "8f", 0.0461, 0.1319, 0.9948], ["O", "8f", 0.0545, 0.3742, 0.9923], ["O", "8f", 0.1078, 0.25, 0.4473], ["O", "8f", 0.1196, 0.0593, 0.3876], ["O", "8f", 0.1318, 0.4532, 0.3952], ["O", "8f", 0.1386, 0.1242, 0.6969], ["O", "8f", 0.1437, 0.3754, 0.7224], ["O", "8f", 0.2498, 0.3785, 0.0042]], "relaxed_in": "r²SCAN", "starting_structure": "a calculated one from the Materials Project"}, "ground_state": {"method": "r²SCAN", "program": "dft", "energy_above_hull_meV_per_atom": 9, "magnetic_order": "none"}, "notes_on_the_results": {"notes": ["The direction of the lowest principal value lies along b.", "The conductivity would be 12% higher without four-phonon scattering, and unchanged in the relaxation-time approximation.", "Our own correction for the longest sound waves, which phono3py's mesh samples poorly, gives 3% of the conductivity.", "The grains' walls are taken to scatter every phonon. The conductivity in grains includes 0.98 W/(m K) of tunnelling, which was calculated again with the walls' scattering added to the modes' widths. The values by axis within one grain include tunnelling.", "Tunnelling isn't calculated again for the mean values without four-phonon scattering and with one isotope of each element, but is held at 0.98 W/(m K).", "By the fitted force constants, the lowest optical mode at Γ is 34 cm⁻¹, moving the atoms mostly along b, with 50% of its kinetic energy on Sr and 32% on O; and the lowest mode of the waves that double the cell, at q = (0, 0, 1/2), is 32 cm⁻¹, moving the atoms mostly along b, with 45% of its kinetic energy on Sr, 33% on O, 11% on Si and 10% on Al. Under 40 cm⁻¹ the fit can be off by tens of cm⁻¹, and can hide a weak instability. A mode can be low because its atoms are heavy, so these shares needn't show which atom is held most loosely.", "At 600 K its phonons are strongly damped. Heat then also shifts their frequencies, which is left out, and can change the value by a third or more.", "A separate calculation of its harmonic spectrum, by frozen waves, found no imaginary mode at its own wavevectors.", "The remaining notes are on the crystal's structure and ground state.", "The crystal lies 9 meV per atom above another structure of this formula, one from OQMD in space group P2_1/c."]}, "run_times": {"this_property": ["Drawing of randomly displaced supercells: 13 s on 4 vCPUs (AMD EPYC).", "r²SCAN single point, 74 runs: from 11 s (156 atoms, 1 k-point) to 71 s (260 atoms, 4 k-points) on 16 vCPUs, summing to 30 min.", "r²SCAN DFPT permittivity and Born charges with their ground state (52 atoms, 18 k-points, further k-points of its own for the field's response): 41 s on 16 vCPUs (AMD EPYC).", "phono3py and FourPhonon, phonon Boltzmann transport with three-phonon scattering and randomly sampled four-phonon processes, after a fit of force constants to given forces (52 atoms, 90 three-phonon q-points): 38 min on 16 vCPUs (AMD EPYC).", "Together these used 18 vCPU-hours."]}}